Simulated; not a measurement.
{"formula": "BaC2O4·2H2O", "space_group": "P2_1/c", "property": "band gap under pressure", "method": {"name": "r²SCAN+rVV10, from cells of slightly less and more volume with the shape and atoms relaxed, at 0 K", "program": "dft", "known_error": "In our tests of r²SCAN on nine mostly stiff crystals without moments, the gap's dE/d ln V was on average 1.0 eV from the measured one and its dE/dP 7 meV per GPa, though a soft crystal's error per GPa can be many times that."}, "notes": ["The remaining notes are on the crystal's structure and ground state.", "The gap in r²SCAN+rVV10 is typically 20 to 30% too narrow, by our tests."], "values": {"gap_slope_with_pressure_meV_per_GPa": -31.3, "gap_slope_with_log_volume_eV": 1.34, "least_direct_gap_slope_with_log_volume_eV": 1.18, "hydrostatic_bulk_modulus_GPa": 42.8}, "structure": {"cell": {"a": 7.394, "b": 11.011, "c": 6.994, "beta": 105.9}, "sites": [["Ba", "4e", 0.1941, 0.0093, 0.2888], ["H", "4e", 0.2522, 0.2175, 0.9022], ["H", "4e", 0.3632, 0.5227, 0.2747], ["H", "4e", 0.4058, 0.1109, 0.7366], ["H", "4e", 0.4643, 0.242, 0.4653], ["C", "4e", 0.0378, 0.7469, 0.4894], ["C", "4e", 0.2086, 0.6994, 0.4206], ["O", "4e", 0.0125, 0.6412, 0.9954], ["O", "4e", 0.0615, 0.1652, 0.9622], ["O", "4e", 0.2296, 0.5862, 0.4241], ["O", "4e", 0.3107, 0.7237, 0.8687], ["O", "4e", 0.353, 0.2524, 0.8508], ["O", "4e", 0.4199, 0.028, 0.6902]], "relaxed_in": "r²SCAN+rVV10", "starting_structure": "a calculated one from the Materials Project"}, "ground_state": {"method": "r²SCAN+rVV10", "program": "dft", "energy_above_hull_meV_per_atom": 29, "band_gap_eV": 3.77, "magnetic_order": "none"}, "notes_on_the_results": {"notes": ["With 2% less and more volume (steps of 0.02 in ln V), and the shape and atoms relaxed, the pressure changes by +0.90 and −0.81 GPa, which is a bulk modulus of 42.8 GPa. Each 1% of volume changes a by 0.36%, b by 0.20% and c by 0.40%, and the angles too.", "The r²SCAN+rVV10 gap changes by −28 meV when squeezed and by +26 meV when stretched, so dE/d ln V is 1.34 eV and dE/dP is −31.3 meV per GPa.", "The least direct gap changes by −24 meV when squeezed and by +23 meV when stretched, so its dE/d ln V is 1.18 eV and its dE/dP is −27.5 meV per GPa."]}, "run_times": {"this_property": ["r²SCAN+rVV10 relaxation in a fixed cell, 9 runs (52 atoms, 90 k-points): from 43 s (5 steps) to 94 s (7 steps) on 16 vCPUs (AMD EPYC), summing to 9.2 min.", "r²SCAN+rVV10 single point with band energies, 3 runs (52 atoms, 20 k-points): from 11 s to 15 s (both of those: bands at 29 k-points) on 16 vCPUs (AMD EPYC), summing to 38 s.", "Together these used 2.6 vCPU-hours."]}}